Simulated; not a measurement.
{"formula": "SrCu3Si", "space_group": "P4/nmm", "property": "Bader charges", "method": {"name": "r²SCAN, with Bader's analysis of the density", "program": "our DFT code", "known_error": "In our tests on over 100 crystals, our DFT code's and VASP's mean charges of an element differed by 0.01 e in the median, and by about 0.3 e at most, in perchlorates, where our DFT code's match a calculation with all the electrons."}, "notes": ["Sites are numbered by element in the order of the structure's list, and are given only where an element's atoms differ by 0.05 e or more.", "A Bader charge is not an oxidation state: in a salt it's usually smaller, and in an alloy it also counts how the atoms share the space.", "Our own script averages the atoms' charges, and gives any maximum of the density on a bond between two like atoms of a non-metal or metalloid to those atoms.", "Electrons between the atoms, as in an electride, count as an atom's unless the density has a maximum there."], "structure": {"origin_choice": 2, "cell": {"a": 5.948, "c": 4.95}, "sites": [["Sr", "2a", 0.75, 0.25, 0], ["Cu", "2c", 0.25, 0.25, 0.2185], ["Cu", "4e", 0, 0, 0.5], ["Si", "2c", 0.25, 0.25, 0.7263]], "relaxed_in": "r²SCAN", "starting_structure": "a calculated one, made by putting other elements into a structure from the Materials Project or the Crystallography Open Database and relaxing it with the learned potential PET-OMat"}, "values": {"mean_charges_e": {"Sr": 1.37, "Cu": -0.33, "Si": -0.39}, "charges_of_unlike_sites_e": {"Cu1": -0.4, "Cu2": -0.29}, "mean_basin_volumes_Å3": {"Sr": 17.8, "Cu": 17.0, "Si": 18.9}}, "ground_state": {"method": "r²SCAN", "program": "our DFT code", "energy_above_hull_meV_per_atom": 57, "magnetic_order": "none"}, "run_times": {"this_property": ["Our DFT code, r²SCAN single point with Bader charges (10 atoms, 490 k-points): 31 s on 4 vCPUs (AMD EPYC)."]}}